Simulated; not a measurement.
{"formula": "Na3ScPu2S6", "space_group": "C2/m", "property": "band gap", "method": {"name": "HSE06, without phonons or spin–orbit coupling", "program": "dft", "known_error": "We have no test on such magnets, and in our tests on four magnetic dioxides of actinides HSE06 missed the measured gap by 0.3 eV on average."}, "notes": ["Whether the gap is direct is judged in the zone of the magnetic cell, which is 4 times as large as the crystal's primitive cell and folds its bands.", "Spin–orbit coupling, which is left out, splits a partly filled f shell, and may change this gap markedly.", "The remaining notes are on the crystal's structure and ground state.", "A partly filled 5f shell has several states in r²SCAN, and a calculation can end in one that is up to 0.1 eV per atom above the lowest, with another gap and another ranking of the magnetic orders.", "r²SCAN puts the filled 5f levels of plutonium too high and the empty ones too low, so the real gap may be much wider than r²SCAN's.", "r²SCAN can choose the wrong magnetic order, or give one to a crystal that really has none."], "caution": "The crystal's structure or ground state is in some doubt; see the notes after the results.", "values": {"band_gap_eV": 2.45, "gap_type": "indirect", "least_direct_gap_eV": 2.49, "band_gap_with_spin_orbit_eV": null}, "structure": {"cell": {"a": 6.904, "b": 11.96, "c": 6.972, "beta": 109.33}, "sites": [["Na", "2a", 0, 0, 0], ["Na", "4g", 0, 0.3335, 0], ["Sc", "2d", 0, 0.5, 0.5], ["Pu", "4h", 0, 0.1667, 0.5], ["S", "4i", 0.2594, 0, 0.7241], ["S", "8j", 0.2339, 0.342, 0.7266]], "relaxed_in": "r²SCAN", "starting_structure": "a calculated one from the Alexandria database"}, "ground_state": {"method": "r²SCAN", "program": "dft", "energy_above_hull_meV_per_atom": 12, "band_gap_eV": 0.88, "band_gap_with_spin_orbit_eV": 0.71, "magnetic_order": "antiferromagnetic"}, "notes_on_the_results": {"notes": ["HSE06 with spin–orbit coupling isn't set up here for magnets. The change that the coupling makes in r²SCAN would leave a gap of 2.28 eV, but what it does to this partly filled shell there needn't hold in HSE06.", "The remaining notes are on the crystal's structure and ground state.", "The ground state's moments on plutonium are the spins alone, without the orbital moments that spin–orbit coupling brings. The real moments on plutonium, and their order, may be quite different, or they may vanish.", "In its magnetic order, a distortion shifts atoms by up to 0.01 Å, which is averaged out in the structure that is given.", "The ground state's band edges weren't searched for again with spin–orbit coupling, so its gap with that may be too wide."]}, "run_times": {"this_property": ["HSE06 single point with band energies, with its SCF unconverged, 2 runs (48 atoms, 4 k-points, bands at 3 k-points, spin-polarised): 9.6 to 14 min each on 32 vCPUs (Intel Xeon).", "PBEsol+U single point, with its SCF unconverged, 2 runs (48 atoms, 4 k-points, spin-polarised): 3.6 to 5.0 min each on 4 vCPUs (Intel Xeon).", "PBEsol+U single point (48 atoms, 4 k-points, spin-polarised): 4.2 min on 16 vCPUs (Intel Xeon).", "PBEsol+U single point (48 atoms, 4 k-points, spin-polarised): 61 s on 4 vCPUs (Intel Xeon).", "PBEsol+U search for the lowest filling of the orbitals (48 atoms, 4 k-points, spin-polarised, light settings): 5.6 min on 16 vCPUs (Intel Xeon).", "HSE06 single point with band energies (48 atoms, 4 k-points, bands at 3 k-points, spin-polarised): 35 min on 32 vCPUs (Intel Xeon).", "Together these used 35 vCPU-hours."]}}